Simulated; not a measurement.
{"formula": "Ti13In3", "space_group": "Amm2", "property": "Bader charges", "method": {"name": "r²SCAN, with Bader's analysis of the density", "program": "our DFT code", "known_error": "In our tests on over 100 crystals, our DFT code's and VASP's mean charges of an element differed by 0.01 e in the median, and by about 0.3 e at most, in perchlorates, where our DFT code's match a calculation with all the electrons."}, "notes": ["Sites are numbered by element in the order of the structure's list, and are given only where an element's atoms differ by 0.05 e or more.", "A range is over the atoms of one site, which the magnetic order or its distortion makes unlike.", "A Bader charge is not an oxidation state: in a salt it's usually smaller, and in an alloy it also counts how the atoms share the space.", "Our own script averages the atoms' charges, and gives any maximum of the density on a bond between two like atoms of a non-metal or metalloid to those atoms.", "Electrons between the atoms, as in an electride, count as an atom's unless the density has a maximum there.", "The remaining notes are on the crystal's structure and ground state.", "r²SCAN can give a metal moments that are too large, or that the real one lacks, and can choose the wrong order."], "caution": "The crystal's structure or ground state is in some doubt; see the notes after the results.", "structure": {"cell": {"a": 7.056, "b": 9.098, "c": 9.096}, "sites": [["Ti", "2a", 0, 0, 0], ["Ti", "2a", 0, 0, 0.4772], ["Ti", "2b", 0.5, 0, 0.4801], ["Ti", "4c", 0.2465, 0, 0.2473], ["Ti", "4d", 0, 0.2359, 0.2401], ["Ti", "4e", 0.5, 0.2422, 0.2365], ["Ti", "8f", 0.2469, 0.2425, 0.4855], ["In", "2b", 0.5, 0, 0.9972], ["In", "4c", 0.244, 0, 0.7364]], "relaxed_in": "r²SCAN", "starting_structure": "a calculated one from the Alexandria database"}, "values": {"mean_charges_e": {"Ti": 0.28, "In": -1.2}, "charges_of_unlike_sites_e": {"Ti1": 0.3, "Ti2": 0.09, "Ti3": 0.25, "Ti4": {"from": 0.04, "to": 0.11}, "Ti5": 0.25, "Ti6": 0.42, "Ti7": {"from": 0.32, "to": 0.41}, "In1": -1.13, "In2": -1.24}, "mean_basin_volumes_Å3": {"Ti": 16.4, "In": 26.4}}, "ground_state": {"method": "r²SCAN", "program": "our DFT code", "energy_above_hull_meV_per_atom": 53, "magnetic_order": "ferrimagnetic", "kind_of_order_is_decided_in_this_method": false}, "notes_on_the_results": {"notes": ["The remaining notes are on the crystal's structure and ground state.", "The magnetic order is undecided, since the lowest states are too close to rank with confidence.", "In its magnetic order, a distortion strains the crystal by up to 0.3% and shifts atoms by up to 0.09 Å, which is averaged out in the structure that is given."]}, "run_times": {"this_property": ["Our DFT code, r²SCAN single point with Bader charges (16 atoms, 360 k-points, spin-polarised): 2.4 min on 16 vCPUs (AMD EPYC)."]}}